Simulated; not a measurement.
{"material": "amorphous SiO₂/largely crystalline HfO₂ with an oxide layer of 50% Ga and 50% Po", "family": "dipole layers between amorphous silica and largely crystalline hafnia", "design": {"dopant": "Ga", "codopant": "Po", "share": 50}, "added_cations_1e14_per_cm2": {"Ga": 3.63, "Po": 3.63}, "method": "Learned potentials made this structure. NEP89 quenched the two films, and PET-MAD relaxed them, and then, with every mass set to 25 u, melted the middle of the stack at 5000 K, held it at 3200 K for 4.5 ps, cooled it to 1400 K in 9 ps and then to 100 K, and relaxed it. r²SCAN at 500 eV (PAW, Γ point, dipole correction) then relaxed it for up to 12 steps, towards 0.12 eV/Å. Atoms tagged 0 stayed where the potentials put them, and those tagged 2 moved as one body. The undoped stacks' and crystalline oxides' values were calculated beforehand in the DFT code, with the same PAW files. A threshold shift is the vacuum step of a blank, which is the same stack with a layer of HfO₂, less this stack's.", "check_against_measurements": "This method missed its check: for six elements, differences between mean shifts were 0.32 V off, where 0.25 was allowed and predicting no change gives 0.44. That supports a large change's direction, and not its size. The other quantities are unchecked. No measured shift was compared for Ga. No measured shift was compared for Po.", "limits": "There is no silicon channel, gate metal or fixed charge, and the layer was put at the interface by hand. The potentials have no explicit long-range electrostatics. PET-MAD's energies favour large dipoles more than r²SCAN's do, so it probably exaggerates differences between layers. The slab's free faces can set its gap. The melt's height is fixed by an assumed volume for each oxide, which the added thickness mostly repeats.", "note": "This is one small glass. Its step scatters from glass to glass by 0.6 to 1.2 V, depending on the layer, so only the mean of many is a prediction. A state's shares are as the DFT code divides it among the atoms, and another division would give other shares.", "zero_of_the_shifts": "The blank only adds HfO₂ to HfO₂, which should shift nothing, yet its vacuum step lies 0.26 ± 0.05 V from that of the stack with no layer, for an unknown cause. So the zero of these shifts is unsure by about that much, and those from the blank were mostly more negative than the measured ones.", "threshold_shift_of_all_cells_V": {"mean": -0.516, "standard_error": 0.066, "cells": 127, "mean_from_the_stack_with_no_layer": -0.252}, "r2SCAN": {"vacuum_step_hafnia_less_silica_eV": -1.103, "slab_gap_eV": 3.156, "highest_filled_state_shares": {"O": 0.91, "Si": 0.03, "Hf": 0.01, "Ga": 0.0, "Po": 0.06}, "lowest_empty_state_shares": {"O": 0.46, "Si": 0.01, "Hf": 0.05, "Ga": 0.0, "Po": 0.49}, "threshold_shift_V": 0.135, "largest_force_left_eV_per_angstrom": 0.484, "dopants": {"Ga": {"effective_coordination_number": 4.23, "oxygen_bond_angstrom": 1.901, "share_of_its_oxygens_on_Si": 0.27, "share_of_its_oxygens_on_Hf": 0.73}, "Po": {"effective_coordination_number": 4.31, "oxygen_bond_angstrom": 2.142, "share_of_its_oxygens_on_Si": 0.12, "share_of_its_oxygens_on_Hf": 0.82}}, "Si_O_Si_bridges": 42, "oxygens_on_one_Si": 12, "O_O_bonds": 0}, "structure_from_the_learned_potentials": {"cell_angstrom": [10.5, 10.5, 29.0], "elements": "O O O Si O O Si O O Si Si Si O O Si Si O Si O Si O Si Si Si O O Si O Si O O O Si Si O O Si O O Si O O Si O O O O O O O O O O Si O Si Si O O Si O O O O O O O O Si O O O O Hf Hf O O O O O O O O Hf Hf O O Hf O O O Hf O O O O Hf Hf O O O O Hf O Hf O O O Hf O Hf Hf O O O O O Hf Hf Hf O O O Hf Hf O O Hf O Hf O O O Hf O Hf O O O O Hf O Hf O Ga Po O O O O O O Po Ga O O Po Po O O Ga O O Ga O O", "tags": "0110111100111100010000100000110111010111101111010000110011100111100010102121122122212112121111111122221112222122121112211221221112222211211222111111111111111111111111", "positions_angstrom": [[9.99, 1.163, 5.384], [6.968, 1.399, 10.964], [4.798, 10.474, 13.293], [6.334, 0.602, 7.174], [10.128, 8.214, 9.334], [1.249, 8.338, 13.867], [1.458, 3.008, 14.048], [0.37, 9.571, 11.253], [8.33, 4.993, 7.877], [7.31, 4.896, 9.141], [0.02, 1.84, 9.294], [4.198, 8.734, 9.853], [8.16, 9.527, 10.672], [0.132, 3.12, 10.232], [10.016, 8.405, 7.765], [2.273, 7.023, 6.994], [2.165, 5.665, 6.096], [8.422, 6.146, 11.561], [5.89, 4.426, 8.46], [10.462, 2.546, 6.174], [2.137, 4.033, 8.166], [7.879, 7.685, 5.951], [4.275, 3.749, 11.485], [8.198, 4.75, 6.26], [9.816, 9.944, 7.264], [5.176, 10.099, 6.622], [4.969, 8.501, 6.844], [7.59, 0.715, 6.156], [7.193, 2.988, 11.323], [7.586, 6.151, 10.138], [8.616, 7.689, 7.389], [4.114, 2.115, 11.79], [0.431, 4.253, 11.302], [9.575, 8.748, 10.753], [2.608, 6.528, 8.519], [9.587, 5.011, 11.754], [9.007, 10.452, 5.939], [2.618, 10.485, 11.81], [3.614, 4.294, 10.117], [7.742, 0.402, 9.931], [6.086, 6.03, 15.474], [3.49, 7.952, 6.4], [5.788, 7.298, 16.488], [9.276, 7.514, 11.733], [9.156, 1.078, 9.607], [1.338, 1.37, 13.982], [8.546, 9.016, 5.187], [1.231, 3.587, 12.537], [6.987, 0.029, 8.539], [0.841, 7.789, 7.044], [8.214, 6.169, 5.417], [1.482, 3.083, 5.813], [4.162, 7.605, 10.99], [4.174, 0.457, 11.843], [6.249, 7.796, 6.106], [5.566, 3.624, 7.062], [2.462, 5.107, 9.337], [7.755, 3.116, 12.853], [1.294, 0.9, 9.597], [2.477, 4.132, 6.581], [10.492, 2.224, 7.756], [9.152, 5.962, 15.06], [4.824, 10.153, 10.544], [2.611, 9.185, 9.549], [5.994, 8.699, 15.686], [5.664, 2.043, 7.374], [4.088, 3.887, 6.433], [4.992, 8.235, 8.433], [1.708, 10.149, 10.514], [6.736, 4.058, 6.013], [1.33, 5.372, 10.495], [9.41, 3.754, 5.83], [3.589, 0.392, 21.799], [8.405, 5.632, 18.658], [2.177, 5.649, 22.284], [3.878, 4.724, 16.613], [7.484, 0.166, 18.101], [8.798, 2.15, 23.763], [8.8, 9.146, 23.765], [1.884, 5.688, 20.035], [1.062, 0.399, 21.998], [6.313, 3.9, 21.999], [0.74, 9.15, 23.81], [7.576, 4.946, 14.433], [10.093, 0.398, 23.391], [9.442, 7.319, 18.314], [5.636, 3.865, 14.279], [2.178, 9.149, 22.284], [9.634, 0.588, 16.731], [8.798, 5.65, 23.766], [4.103, 7.445, 13.887], [5.727, 3.916, 19.674], [10.053, 1.986, 19.21], [4.599, 8.948, 19.035], [1.859, 3.97, 18.077], [7.035, 9.065, 20.202], [5.682, 7.507, 19.762], [8.95, 9.189, 17.595], [8.841, 7.393, 21.806], [3.548, 9.146, 23.757], [8.841, 0.394, 21.808], [0.739, 2.15, 23.812], [0.357, 6.995, 15.158], [10.033, 9.535, 19.172], [0.628, 3.814, 19.697], [6.314, 0.401, 21.998], [3.588, 3.896, 21.801], [1.06, 3.899, 21.996], [4.841, 7.399, 23.385], [1.697, 9.099, 20.32], [7.429, 9.15, 22.291], [2.176, 2.15, 22.283], [7.401, 5.952, 12.776], [5.987, 2.149, 23.812], [4.625, 5.75, 19.359], [6.833, 2.089, 20.129], [3.301, 9.686, 15.895], [4.841, 0.398, 23.384], [10.093, 3.898, 23.39], [4.006, 5.188, 14.58], [1.812, 2.196, 20.226], [1.063, 7.398, 21.998], [6.314, 7.4, 22.0], [2.942, 5.833, 18.125], [4.841, 3.898, 23.385], [5.988, 5.648, 23.813], [1.22, 5.966, 16.645], [0.559, 7.466, 19.712], [4.211, 7.247, 16.987], [7.428, 2.15, 22.29], [3.546, 2.147, 23.754], [3.548, 5.65, 23.755], [0.741, 5.648, 23.81], [10.093, 7.398, 23.39], [2.012, 7.633, 18.311], [3.593, 2.761, 16.905], [3.59, 7.394, 21.799], [2.077, 10.402, 18.043], [7.095, 5.79, 20.198], [8.838, 3.897, 21.808], [7.428, 5.65, 22.292], [5.988, 9.151, 23.812], [1.018, 0.382, 19.625], [2.917, 3.396, 14.706], [4.552, 9.15, 14.595], [1.299, 0.196, 15.707], [1.774, 1.943, 16.621], [2.035, 5.925, 14.175], [0.263, 3.61, 14.972], [4.397, 2.896, 18.718], [10.124, 8.606, 16.104], [9.932, 5.507, 19.96], [6.363, 1.991, 14.485], [0.641, 4.213, 16.6], [6.763, 7.241, 17.864], [7.802, 3.027, 15.542], [8.552, 2.1, 17.687], [2.511, 7.255, 12.577], [5.09, 1.775, 16.077], [9.711, 4.129, 17.804], [6.718, 0.305, 19.784], [7.922, 3.628, 10.016], [5.85, 3.867, 11.27], [3.281, 8.979, 17.736], [3.832, 4.84, 12.594], [7.039, 4.15, 18.238]]}, "structure_after_r2SCAN": {"cell_angstrom": [10.5, 10.5, 29.0], "elements": "O O O Si O O Si O O Si Si Si O O Si Si O Si O Si O Si Si Si O O Si O Si O O O Si Si O O Si O O Si O O Si O O O O O O O O O O Si O Si Si O O Si O O O O O O O O Si O O O O Hf Hf O O O O O O O O Hf Hf O O Hf O O O Hf O O O O Hf Hf O O O O Hf O Hf O O O Hf O Hf Hf O O O O O Hf Hf Hf O O O Hf Hf O O Hf O Hf O O O Hf O Hf O O O O Hf O Hf O Ga Po O O O O O O Po Ga O O Po Po O O Ga O O Ga O O", "tags": "0110111100111100010000100000110111010111101111010000110011100111100010102121122122212112121111111122221112222122121112211221221112222211211222111111111111111111111111", "positions_angstrom": [[9.99, 1.163, 5.384], [6.987, 1.383, 10.982], [4.803, 10.46, 13.192], [6.334, 0.602, 7.174], [10.12, 8.197, 9.335], [1.134, 8.331, 13.84], [1.391, 2.894, 13.892], [0.371, 9.568, 11.228], [8.33, 4.993, 7.877], [7.31, 4.896, 9.141], [0.002, 1.864, 9.29], [4.154, 8.722, 9.81], [8.151, 9.517, 10.67], [0.034, 3.219, 10.114], [10.016, 8.405, 7.765], [2.273, 7.023, 6.994], [2.165, 5.665, 6.096], [8.442, 6.14, 11.561], [5.89, 4.426, 8.46], [10.462, 2.546, 6.174], [2.137, 4.033, 8.166], [7.879, 7.685, 5.951], [4.276, 3.693, 11.388], [8.198, 4.75, 6.26], [9.816, 9.944, 7.264], [5.176, 10.099, 6.622], [4.969, 8.501, 6.844], [7.59, 0.715, 6.156], [7.217, 2.975, 11.32], [7.602, 6.143, 10.147], [8.616, 7.689, 7.389], [4.084, 2.068, 11.667], [0.44, 4.251, 11.246], [9.568, 8.748, 10.745], [2.608, 6.528, 8.519], [9.642, 5.044, 11.772], [9.007, 10.452, 5.939], [2.626, 10.409, 11.784], [3.685, 4.292, 10.017], [7.743, 0.395, 9.926], [5.963, 5.982, 15.264], [3.49, 7.952, 6.4], [5.804, 7.284, 16.247], [9.281, 7.519, 11.737], [9.167, 1.059, 9.619], [1.262, 1.266, 13.872], [8.546, 9.016, 5.187], [1.255, 3.438, 12.366], [6.987, 0.029, 8.539], [0.841, 7.789, 7.044], [8.214, 6.169, 5.417], [1.482, 3.083, 5.813], [4.049, 7.622, 10.957], [4.168, 0.426, 11.752], [6.249, 7.796, 6.106], [5.566, 3.624, 7.062], [2.49, 5.105, 9.318], [7.786, 3.134, 12.834], [1.297, 0.98, 9.664], [2.477, 4.132, 6.581], [10.492, 2.224, 7.756], [8.978, 5.807, 15.216], [4.814, 10.134, 10.462], [2.58, 9.223, 9.471], [5.978, 8.665, 15.421], [5.664, 2.043, 7.374], [4.088, 3.887, 6.433], [4.992, 8.235, 8.433], [1.697, 10.159, 10.479], [6.736, 4.058, 6.013], [1.389, 5.37, 10.504], [9.41, 3.754, 5.83], [3.618, 0.314, 21.435], [8.445, 5.553, 18.297], [2.205, 5.571, 21.92], [3.796, 4.723, 16.405], [7.29, 0.066, 17.722], [8.826, 2.073, 23.4], [8.828, 9.068, 23.401], [1.883, 5.645, 19.749], [1.09, 0.322, 21.635], [6.341, 3.823, 21.635], [0.768, 9.072, 23.447], [7.51, 4.786, 14.343], [10.122, 0.321, 23.027], [9.447, 7.26, 18.049], [5.571, 3.757, 14.227], [2.206, 9.071, 21.92], [9.593, 0.504, 16.677], [8.827, 5.573, 23.402], [3.96, 7.415, 13.798], [5.665, 3.823, 19.39], [9.946, 1.927, 19.108], [4.782, 9.249, 18.81], [1.811, 3.929, 17.834], [7.084, 8.958, 19.834], [5.744, 7.427, 19.431], [8.805, 9.128, 17.429], [8.869, 7.316, 21.443], [3.576, 9.069, 23.393], [8.87, 0.317, 21.444], [0.768, 2.072, 23.448], [0.18, 6.91, 15.062], [9.965, 9.432, 18.979], [0.545, 3.7, 19.429], [6.342, 0.324, 21.635], [3.616, 3.818, 21.437], [1.088, 3.821, 21.632], [4.869, 7.321, 23.022], [1.699, 9.047, 19.987], [7.458, 9.072, 21.928], [2.204, 2.072, 21.92], [7.431, 5.937, 12.777], [6.016, 2.072, 23.448], [4.628, 5.69, 19.116], [6.68, 1.886, 19.688], [3.222, 9.635, 15.715], [4.869, 0.32, 23.02], [10.122, 3.821, 23.026], [3.932, 5.17, 14.388], [1.816, 2.118, 19.88], [1.091, 7.321, 21.634], [6.343, 7.323, 21.637], [2.902, 5.809, 17.925], [4.869, 3.821, 23.021], [6.016, 5.571, 23.449], [1.097, 5.904, 16.484], [0.512, 7.432, 19.425], [4.319, 7.308, 16.988], [7.456, 2.072, 21.927], [3.574, 2.07, 23.39], [3.576, 5.573, 23.392], [0.769, 5.57, 23.447], [10.122, 7.32, 23.026], [2.043, 7.624, 18.035], [3.424, 2.742, 16.683], [3.618, 7.317, 21.435], [2.005, 10.374, 17.797], [7.115, 5.794, 19.839], [8.867, 3.82, 21.444], [7.457, 5.572, 21.929], [6.016, 9.074, 23.448], [0.899, 0.334, 19.388], [2.834, 3.33, 14.572], [4.481, 9.123, 14.448], [1.141, 0.113, 15.619], [1.598, 1.916, 16.437], [1.901, 5.874, 13.979], [0.174, 3.582, 14.718], [4.312, 2.856, 18.452], [9.932, 8.549, 15.876], [9.928, 5.444, 19.639], [6.223, 1.87, 14.448], [0.557, 4.105, 16.376], [6.855, 7.245, 17.551], [7.698, 2.823, 15.532], [8.359, 1.992, 17.622], [2.347, 7.309, 12.526], [4.923, 1.633, 15.93], [9.649, 3.961, 17.575], [6.215, 0.05, 19.288], [7.915, 3.624, 10.007], [5.857, 3.822, 11.285], [3.3, 9.024, 17.561], [3.787, 4.753, 12.488], [7.01, 4.06, 17.98]]}, "run_times": ["melt and quench of 2 cells with the learned potential PET-MAD, 64 runs (166 atoms): 2,006 to 6,921 s each on 4 vCPUs (AMD EPYC, Intel Xeon).", "r²SCAN relaxation, 128 runs (166 atoms): 451 to 1,874 s each on 16 vCPUs (AMD EPYC, Intel Xeon).", "HSE06 single point, 4 runs (166 atoms): 658 to 1,834 s each on 16 vCPUs (AMD EPYC, Intel Xeon)."]}